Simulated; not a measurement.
{"formula": "VSbSe4", "space_group": "C2/m", "property": "refractive index and optical absorption", "method": {"name": "r²SCAN+rVV10 by independent particles, moved to HSE06's gap, without excitons, local fields, phonons or spin–orbit coupling", "program": "dft", "known_error": "In our test on PbTe, whose gap spin–orbit coupling nearly closes, this method falsely made it a solar cell of 28% efficiency."}, "notes": ["In a magnet one shift for all transitions is crude, and those within an ion's own shell, which colour many such crystals, are missing. Local fields would lower the index and the absorption most for light polarised perpendicular to its layers. In our tests on four layered semiconductors, that index less the one within the layers was 0.2 to 0.6 too high, so a large birefringence may be half the real one, and a small one many times too small or of the wrong sign. If p, d or f levels of Sb form a band edge, spin–orbit coupling mixes them, which can brighten a weak or forbidden transition, though not one that parity forbids, and can shrink the spread between polarisations.", "Spin–orbit coupling, which is left out, may change the gap and this spectrum.", "HSE06 can open a false gap in a magnetic chalcogenide, pnictide or intermetallic compound of V, Cr, Fe, Co or Ni that is really a metal, or make a real gap far too wide: in one of our tests three times the measured one.", "The onsets share the error of HSE06's gap. In our tests on 44 magnetic insulators of 3d metals, HSE06 missed the measured gap, mostly an edge of absorption, by 0.7 eV on average, and was usually too wide.", "The remaining notes are on the crystal's structure and ground state.", "The ground state's two gaps alone don't show whether spin–orbit coupling has inverted the bands.", "r²SCAN+rVV10 can choose the wrong magnetic order, or give one to a crystal that really has none."], "caution": "Some of these results are doubtful; see the notes after them.", "structure": {"cell": {"a": 12.345, "b": 3.654, "c": 6.561, "beta": 98.95}, "sites": [["V", "2a", 0, 0, 0], ["Sb", "2d", 0, 0.5, 0.5], ["Se", "4i", 0.1262, 0, 0.3465], ["Se", "4i", 0.3808, 0, 0.1223]], "relaxed_in": "r²SCAN+rVV10", "starting_structure": "a calculated one from the Alexandria database"}, "values": {"refractive_index_at_long_wavelengths": 4.34, "electronic_permittivity": 18.9, "refractive_index_at_589_nm": 2.47, "refractive_index_at_589_nm_by_polarisation": {"along c": 1.92, "along b": 2.83, "perpendicular to the bc plane": 2.94}, "birefringence_at_long_wavelengths": 1.401, "birefringence_at_589_nm": 1.027, "abbe_number": null, "onset_of_direct_absorption_at_1_per_μm_eV": 0.65, "onset_above_band_gap_eV": 0.07, "onset_of_direct_absorption_at_10_per_μm_eV": 0.8, "direct_absorption_at_589_nm_per_μm": 32, "efficiency_of_an_ideal_solar_cell_0.5_μm_thick_by_direct_absorption_percent": 17.6}, "ground_state": {"method": "r²SCAN+rVV10", "program": "dft", "energy_above_hull_meV_per_atom": 14, "magnetic_order": "antiferromagnetic"}, "notes_on_the_results": {"notes": ["Spin–orbit coupling takes much of r²SCAN+rVV10's gap, so this spectrum, which lacks it, may be far from the real one.", "Every transition is moved up by 0.30 eV, which makes the least direct gap 0.61 eV, as in HSE06. The band gap in HSE06 is 0.58 eV, and without phonons nothing is absorbed between the two.", "The transition across r²SCAN+rVV10's least direct gap is weak: its Kane energy 2|p|²/m is 0.40 eV, as a mean over polarisations. The first transition at that point whose mean Kane energy is 1 eV or more lies 0.57 eV higher.", "Some polarisation reaches 1 per μm at 0.61 eV, and at 1.00 eV all of them do, a spread of 0.39 eV. The first polarisation lies at 4° from a and the last at 33° from c, 63° apart.", "Up to 8 eV, the mean ε₂, smoothed by 0.1 eV, has peaks of 18 at 1.5 eV and 15 at 5.1 eV.", "Light of 589 nm lies above the direct gap, so the index there is the real part of a complex one, which we haven't tested and which can change fast with the wavelength. The mean index rises by 0.2716 from 656 to 486 nm, for an Abbe number of 5.4, which doesn't count, since the crystal absorbs at or near those wavelengths.", "Sunlight (AM1.5G) offers 63.1 mA/cm² above the band gap of 0.58 eV, of which a film 500 nm thick on a mirror, with no reflection at its front, absorbs 60.9. With only the radiative loss of a perfect absorber with that gap, a film's efficiency would be 17.6%.", "The remaining notes are on the crystal's structure and ground state.", "Calculated moments can open a gap as narrow as this crystal's in one that is really a metal, as r²SCAN's do in TaSe₂, though a real gap may also be wider."]}, "run_times": {"this_property": ["HSE06 single point with band energies, 3 runs (12 atoms, 36 k-points, spin-polarised): from 60 s (bands at 7 k-points) to 70 s (bands at 10 k-points) on 16 vCPUs (AMD EPYC), summing to 3.2 min.", "PBEsol+U single point, 2 runs (12 atoms, 8 k-points, spin-polarised): 7 s each on 4 vCPUs (AMD EPYC).", "PBEsol+U search for the lowest filling of the orbitals (12 atoms, 8 k-points, spin-polarised, light settings): 79 s on 4 vCPUs (AMD EPYC).", "r²SCAN+rVV10 single point with independent-particle optics (12 atoms, 150 k-points, 156 bands, k·p interpolation between the k-points, spin-polarised): 74 s on 16 vCPUs (AMD EPYC).", "r²SCAN+rVV10 single point with independent-particle optics (12 atoms, 150 k-points, 1 k-point for the optics, 26 empty bands, spin-polarised): 57 s on 16 vCPUs (AMD EPYC).", "Together these used 93 vCPU-minutes."]}}